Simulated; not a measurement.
{"formula": "RbInGa2Br8", "space_group": "P-3", "property": "band gap", "method": {"name": "HSE06, without phonons or spin–orbit coupling, but for the values that name the coupling", "program": "dft", "known_error": "In our tests on 31 oxides and halides of Zn, Cd, Ga, In, Ge, Sn or Sb, HSE06's gap was nearly always narrower than the measured one, by 0.55 eV on average."}, "values": {"band_gap_eV": 3.6, "gap_type": "direct", "valence_top_at": "A", "conduction_bottom_at": "A", "least_direct_gap_eV": 3.6, "band_gap_with_spin_orbit_eV": 3.58}, "structure": {"cell": {"a": 6.743, "c": 10.759}, "sites": [["Rb", "1a", 0, 0, 0], ["In", "1b", 0, 0, 0.5], ["Ga", "2d", "1/3", "2/3", 0.2194], ["Br", "2d", "1/3", "2/3", 0.0028], ["Br", "6g", -0.0017, 0.3437, 0.2883]], "relaxed_in": "r²SCAN+rVV10", "starting_structure": "a calculated one from the Alexandria database"}, "ground_state": {"method": "r²SCAN+rVV10", "program": "dft", "energy_above_hull_meV_per_atom": 26, "band_gap_eV": 3.05, "magnetic_order": "none"}, "notes_on_the_results": {"notes": ["The gap with spin–orbit coupling is HSE06's, less the 0.02 eV that the coupling takes from the gap in r²SCAN on this structure."]}, "run_times": {"this_property": ["HSE06 single point with band energies (12 atoms, 18 k-points, bands at 3 k-points): 14 s on 16 vCPUs (Intel Xeon).", "r²SCAN single point, 2 runs (12 atoms): 7 s (24 k-points) and 15 s (150 k-points) on 4 vCPUs (Intel Xeon).", "r²SCAN single point with band energies, 2 runs (12 atoms, 24 k-points): 8 s (bands at 5 k-points) and 11 s (bands at 30 k-points) on 4 vCPUs (Intel Xeon).", "r²SCAN+SOC single point with band energies (12 atoms, 24 k-points, with a search for the band edges over many further k-points): 7 s on 16 vCPUs (AMD EPYC).", "Together these used 8.3 vCPU-minutes.", "Of these, the runs added for a study of the band edges with spin–orbit coupling (methods run: r²SCAN, r²SCAN+SOC) used 4.6 vCPU-minutes.", "A calculation may also rest on runs that weren't added for it."]}}